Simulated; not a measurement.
{"formula": "Fe2Rh5Pt5", "space_group": "C2/m", "property": "Bader charges", "method": {"name": "r²SCAN, with Bader's analysis of the density", "program": "our DFT code", "known_error": "In our tests on over 100 crystals, our DFT code's and VASP's mean charges of an element differed by 0.01 e in the median, and by about 0.3 e at most, in perchlorates, where our DFT code's match a calculation with all the electrons."}, "notes": ["Sites are numbered by element in the order of the structure's list, and are given only where an element's atoms differ by 0.05 e or more.", "A Bader charge is not an oxidation state: in a salt it's usually smaller, and in an alloy it also counts how the atoms share the space.", "Our own script averages the atoms' charges, and gives any maximum of the density on a bond between two like atoms of a non-metal or metalloid to those atoms.", "Electrons between the atoms, as in an electride, count as an atom's unless the density has a maximum there.", "The values leave out spin–orbit coupling.", "The remaining notes are on the crystal's structure and ground state.", "r²SCAN puts the magnetic metals Cr, Fe and Co too low in energy beside many of their compounds, so one that has been made can seem unstable, most of all where that element is among its competing phases.", "r²SCAN can give a metal moments that are too large, or that the real one lacks, and can choose the wrong order."], "structure": {"cell": {"a": 11.514, "b": 3.835, "c": 8.609, "beta": 116.14}, "sites": [["Fe", "4i", 0.0845, 0, 0.7493], ["Rh", "2a", 0, 0, 0], ["Rh", "4i", 0.1696, 0, 0.5036], ["Rh", "4i", 0.2568, 0, 0.2546], ["Pt", "2d", 0, 0.5, 0.5], ["Pt", "4i", 0.333, 0, 0.9989], ["Pt", "4i", 0.4193, 0, 0.7479]], "relaxed_in": "r²SCAN", "starting_structure": "a calculated one from the Alexandria database"}, "values": {"mean_charges_e": {"Fe": 0.93, "Rh": 0.02, "Pt": -0.4}, "charges_of_unlike_sites_e": {"Rh1": 0.07, "Rh2": 0.0, "Rh3": 0.02, "Pt1": -0.47, "Pt2": -0.39, "Pt3": -0.36}, "mean_basin_volumes_Å3": {"Fe": 9.6, "Rh": 14.0, "Pt": 16.3}}, "ground_state": {"method": "r²SCAN", "program": "our DFT code", "energy_above_hull_meV_per_atom": 27, "magnetic_order": "antiferromagnetic"}, "run_times": {"this_property": ["Our DFT code, r²SCAN single point with Bader charges (24 atoms, 324 k-points, spin-polarised): 3.0 min on 16 vCPUs (AMD EPYC)."]}}